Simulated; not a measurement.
{"formula": "BaAu4Ge12", "space_group": "Im-3", "property": "Bader charges", "method": {"name": "r²SCAN, with Bader's analysis of the density", "program": "our DFT code", "known_error": "In our tests on over 100 crystals, our DFT code's and VASP's mean charges of an element differed by 0.01 e in the median, and by about 0.3 e at most, in perchlorates, where our DFT code's match a calculation with all the electrons."}, "notes": ["A Bader charge is not an oxidation state: in a salt it's usually smaller, and in an alloy it also counts how the atoms share the space.", "Our own script averages the atoms' charges, and gives any maximum of the density on a bond between two like atoms of a non-metal or metalloid to those atoms.", "Electrons between the atoms, as in an electride, count as an atom's unless the density has a maximum there.", "The values leave out spin–orbit coupling."], "values": {"mean_charges_e": {"Ba": 1.31, "Au": -0.78, "Ge": 0.15}, "mean_basin_volumes_Å3": {"Ba": 25.0, "Au": 23.1, "Ge": 19.1}}, "structure": {"cell": {"a": 8.849}, "sites": [["Ba", "2a", 0, 0, 0], ["Au", "8c", 0.25, 0.25, 0.25], ["Ge", "24g", 0, 0.1469, 0.3608]], "relaxed_in": "r²SCAN", "starting_structure": "a calculated one from the Alexandria database"}, "ground_state": {"method": "r²SCAN", "program": "our DFT code", "energy_above_hull_meV_per_atom": 58, "magnetic_order": "none"}, "run_times": {"this_property": ["Our DFT code, r²SCAN single point with Bader charges (17 atoms, 256 k-points): 44 s on 4 vCPUs (Intel Xeon)."]}}